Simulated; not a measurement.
{"material": "amorphous Ti₀.₉Ta₀.₁O₂.₀₅ on 4H-SiC", "family": "amorphous insulators on GaN and silicon carbide", "design": {"channel": "4H-SiC", "host": "Ti", "guest": "Ta", "share": 0.1, "nitrogen": 0}, "what": "one periodic stack of amorphous Ti₀.₉Ta₀.₁O₂.₀₅ and 4H-SiC(0001), with two interfaces", "formula": "Ta4Ti31C120H24O84Si120", "method": "Quenched from the melt with the learned potential PET-MAD, and partly relaxed in r²SCAN with the channel's inner planes held. The barriers use this stack's line-up, HSE06 edges for the channel, and dielectric-dependent PBE0 edges for the vibrating glass. The channel is two mirrored halves, whose backs are capped with hydrogen and face each other across a gap.", "check_against_measurements": {"summary": "Barriers for holes were compared with 18 photoemission values from three groups, mostly of simple oxides on GaN. A change of insulator within one group's values was 0.63 eV off, against 1.03 eV for predicting no change, but among the metal oxides alone it was hardly better than predicting no change. Barriers for electrons failed the same check (1.6 eV off, no better than no change), and oxynitrides, the interface's own dipole and the other properties are unchecked.", "properties": {"barrier for holes": {"bar": "missed, with an error in a change of 0.63 eV, where 0.5 was allowed and predicting no change gives 1.03", "least_change_taken_as_resolved": "0.65 eV"}}, "failed": {"barrier for electrons": "an error in a change of 1.63 eV, against a bar of 0.50 and 1.60 for predicting no change"}}, "known_limit": "Against 12 measured cases on GaN and SiC, ten of this method's conduction edges were within about 0.8 eV, as often high as low. MgO's was about 3 eV too low, and that of an oxide of Al and Ti 1.5 eV too high. So a change in the barrier for electrons between insulators was no better than predicting none.", "caveats": ["By our own rule, a cell is partly crystallised if its cations' strongest Bragg peak is over half a perfect crystal's. Glassy ones have 0.15 to 0.4 of it, and some lie between.", "The hybrid's gaps of these glasses can miss those of real films by about 2 eV either way. Silica's is 9.9 eV against a measured 8.9 (Afanas'ev and Stesmans, 2000), and MgO's barriers on GaN are 2.3 eV for holes and 0.1 for electrons, against a measured 1.2 and 2.8 (Supardan and colleagues, 2019)."], "quench_ps": 13.8, "partly_crystallised": false, "strongest_bragg_peak_of_the_cations": 0.327, "barriers_ev": {"electrons": -0.088, "holes": 1.604}, "r2scan_gap_at_one_k_point_ev": 2.202, "largest_force_left_ev_angstrom": 0.081, "structure_from_learned_potential": {"lattice_angstrom": [[9.228, 5.328, 0.0], [-9.228, 5.328, 0.0], [0.0, 0.0, 45.873]], "sites_fractional": [["Si", 0.0026, 0.5025, 0.5961], ["Si", 0.1662, 0.8388, 0.5977], ["Si", 0.0012, 0.0031, 0.5968], ["Si", 0.1667, 0.3356, 0.5973], ["Si", 0.3294, 0.6656, 0.5978], ["Si", 0.3339, 0.1689, 0.5971], ["Si", 0.5021, 0.5062, 0.598], ["Si", 0.6649, 0.8386, 0.5976], ["Si", 0.5011, 0.0041, 0.5978], ["Si", 0.6657, 0.3335, 0.5964], ["Si", 0.8336, 0.67, 0.5964], ["Si", 0.8341, 0.1684, 0.5978], ["C", 0.1663, 0.671, 0.5837], ["C", 0.3347, 0.0028, 0.5837], ["C", 0.1681, 0.1697, 0.5835], ["C", 0.3338, 0.5013, 0.5838], ["C", 0.4967, 0.8346, 0.5842], ["C", 0.5004, 0.337, 0.5841], ["C", 0.6674, 0.6719, 0.584], ["C", 0.8337, 0.0023, 0.5837], ["C", 0.6678, 0.1684, 0.5835], ["C", 0.8332, 0.501, 0.5835], ["C", 0.9996, 0.8359, 0.5833], ["C", 0.9999, 0.3345, 0.5834], ["Si", 0.1668, 0.6678, 0.5426], ["Si", 0.3336, 0.0002, 0.5426], ["Si", 0.167, 0.1673, 0.5425], ["Si", 0.3335, 0.5001, 0.5427], ["Si", 0.4991, 0.8335, 0.5429], ["Si", 0.4998, 0.334, 0.5426], ["Si", 0.6667, 0.6678, 0.5427], ["Si", 0.8333, 0.0003, 0.5426], ["Si", 0.6669, 0.1668, 0.5425], ["Si", 0.8333, 0.4999, 0.5423], ["Si", 0.9999, 0.8337, 0.5424], ["Si", 0.9998, 0.3332, 0.5424], ["C", 0.1667, 0.5, 0.5289], ["C", 0.3333, 0.8333, 0.5289], ["C", 0.1667, 1.0, 0.5289], ["C", 0.3333, 0.3333, 0.5289], ["C", 0.5, 0.6667, 0.5289], ["C", 0.5, 0.1667, 0.5289], ["C", 0.6667, 0.5, 0.5289], ["C", 0.8333, 0.8333, 0.5289], ["C", 0.6667, 1.0, 0.5289], ["C", 0.8333, 0.3333, 0.5289], ["C", 0.0, 0.6667, 0.5289], ["C", 0.0, 0.1667, 0.5289], ["Si", 0.1667, 0.5, 0.4876], ["Si", 0.3333, 0.8333, 0.4876], ["Si", 0.1667, 1.0, 0.4876], ["Si", 0.3333, 0.3333, 0.4876], ["Si", 0.5, 0.6667, 0.4876], ["Si", 0.5, 0.1667, 0.4876], ["Si", 0.6667, 0.5, 0.4876], ["Si", 0.8333, 0.8333, 0.4876], ["Si", 0.6667, 1.0, 0.4876], ["Si", 0.8333, 0.3333, 0.4876], ["Si", 0.0, 0.6667, 0.4876], ["Si", 0.0, 0.1667, 0.4876], ["C", 0.1667, 0.6667, 0.4739], ["C", 0.3333, 0.0, 0.4739], ["C", 0.1667, 0.1667, 0.4739], ["C", 0.3333, 0.5, 0.4739], ["C", 0.5, 0.8333, 0.4739], ["C", 0.5, 0.3333, 0.4739], ["C", 0.6667, 0.6667, 0.4739], ["C", 0.8333, 0.0, 0.4739], ["C", 0.6667, 0.1667, 0.4739], ["C", 0.8333, 0.5, 0.4739], ["C", 0.0, 0.8333, 0.4739], ["C", 0.0, 0.3333, 0.4739], ["Si", 0.1667, 0.6667, 0.4327], ["Si", 0.3333, 0.0, 0.4327], ["Si", 0.1667, 0.1667, 0.4327], ["Si", 0.3333, 0.5, 0.4327], ["Si", 0.5, 0.8333, 0.4327], ["Si", 0.5, 0.3333, 0.4327], ["Si", 0.6667, 0.6667, 0.4327], ["Si", 0.8333, 0.0, 0.4327], ["Si", 0.6667, 0.1667, 0.4327], ["Si", 0.8333, 0.5, 0.4327], ["Si", 0.0, 0.8333, 0.4327], ["Si", 0.0, 0.3333, 0.4327], ["C", 1.0, 0.5, 0.4191], ["C", 0.1667, 0.8333, 0.4191], ["C", 0.0, 0.0, 0.4191], ["C", 0.1667, 0.3333, 0.4191], ["C", 0.3333, 0.6667, 0.4191], ["C", 0.3333, 0.1667, 0.4191], ["C", 0.5, 0.5, 0.4191], ["C", 0.6667, 0.8333, 0.4191], ["C", 0.5, 1.0, 0.4191], ["C", 0.6667, 0.3333, 0.4191], ["C", 0.8333, 0.6667, 0.4191], ["C", 0.8333, 0.1667, 0.4191], ["Si", 1.0, 0.5, 0.3778], ["Si", 0.1667, 0.8333, 0.3778], ["Si", 0.0, 0.0, 0.3778], ["Si", 0.1667, 0.3333, 0.3778], ["Si", 0.3333, 0.6667, 0.3778], ["Si", 0.3333, 0.1667, 0.3778], ["Si", 0.5, 0.5, 0.3778], ["Si", 0.6667, 0.8333, 0.3778], ["Si", 0.5, 1.0, 0.3778], ["Si", 0.6667, 0.3333, 0.3778], ["Si", 0.8333, 0.6667, 0.3778], ["Si", 0.8333, 0.1667, 0.3778], ["C", 0.1667, 0.6667, 0.3641], ["C", 0.3333, 0.0, 0.3641], ["C", 0.1667, 0.1667, 0.3641], ["C", 0.3333, 0.5, 0.3641], ["C", 0.5, 0.8333, 0.3641], ["C", 0.5, 0.3333, 0.3641], ["C", 0.6667, 0.6667, 0.3641], ["C", 0.8333, 0.0, 0.3641], ["C", 0.6667, 0.1667, 0.3641], ["C", 0.8333, 0.5, 0.3641], ["C", 0.0, 0.8333, 0.3641], ["C", 0.0, 0.3333, 0.3641], ["H", 0.1667, 0.6667, 0.3408], ["H", 0.3333, 0.0, 0.3408], ["H", 0.1667, 0.1667, 0.3408], ["H", 0.3333, 0.5, 0.3408], ["H", 0.5, 0.8333, 0.3408], ["H", 0.5, 0.3333, 0.3408], ["H", 0.6667, 0.6667, 0.3408], ["H", 0.8333, 0.0, 0.3408], ["H", 0.6667, 0.1667, 0.3408], ["H", 0.8333, 0.5, 0.3408], ["H", 0.0, 0.8333, 0.3408], ["H", 0.0, 0.3333, 0.3408], ["Si", 0.9966, 0.4953, 0.9988], ["Si", 0.1678, 0.8385, 0.9979], ["Si", 0.0006, 0.9998, 0.9999], ["Si", 0.1676, 0.3333, 0.0007], ["Si", 0.338, 0.6652, 0.998], ["Si", 0.3332, 0.1695, 0.0007], ["Si", 0.5031, 0.4976, 0.0013], ["Si", 0.6655, 0.8295, 0.9997], ["Si", 0.4997, 0.0001, 0.9995], ["Si", 0.6676, 0.3324, 0.0005], ["Si", 0.836, 0.6663, 0.0018], ["Si", 0.8346, 0.1658, 0.0005], ["C", 0.1677, 0.667, 0.0104], ["C", 0.3337, 0.0015, 0.0133], ["C", 0.1655, 0.1661, 0.0144], ["C", 0.3354, 0.4992, 0.0137], ["C", 0.5001, 0.8332, 0.0131], ["C", 0.5017, 0.332, 0.0144], ["C", 0.6678, 0.6655, 0.0145], ["C", 0.8327, 0.9979, 0.0131], ["C", 0.6679, 0.1661, 0.0134], ["C", 0.834, 0.4984, 0.0145], ["C", 0.0018, 0.8345, 0.0137], ["C", 0.0011, 0.3327, 0.0139], ["Si", 0.167, 0.667, 0.0535], ["Si", 0.3331, 0.9999, 0.0545], ["Si", 0.1663, 0.1665, 0.0551], ["Si", 0.3337, 0.5001, 0.0548], ["Si", 0.4997, 0.8332, 0.0544], ["Si", 0.5004, 0.3331, 0.0553], ["Si", 0.6666, 0.6665, 0.0552], ["Si", 0.8331, 0.9996, 0.0547], ["Si", 0.6668, 0.1665, 0.0548], ["Si", 0.8335, 0.4995, 0.0551], ["Si", 0.0008, 0.8339, 0.0548], ["Si", 0.0002, 0.3334, 0.0549], ["C", 0.1667, 0.5, 0.0685], ["C", 0.3333, 0.8333, 0.0685], ["C", 0.1667, 1.0, 0.0685], ["C", 0.3333, 0.3333, 0.0685], ["C", 0.5, 0.6667, 0.0685], ["C", 0.5, 0.1667, 0.0685], ["C", 0.6667, 0.5, 0.0685], ["C", 0.8333, 0.8333, 0.0685], ["C", 0.6667, 1.0, 0.0685], ["C", 0.8333, 0.3333, 0.0685], ["C", 0.0, 0.6667, 0.0685], ["C", 0.0, 0.1667, 0.0685], ["Si", 0.1667, 0.5, 0.1098], ["Si", 0.3333, 0.8333, 0.1098], ["Si", 0.1667, 1.0, 0.1098], ["Si", 0.3333, 0.3333, 0.1098], ["Si", 0.5, 0.6667, 0.1098], ["Si", 0.5, 0.1667, 0.1098], ["Si", 0.6667, 0.5, 0.1098], ["Si", 0.8333, 0.8333, 0.1098], ["Si", 0.6667, 1.0, 0.1098], ["Si", 0.8333, 0.3333, 0.1098], ["Si", 0.0, 0.6667, 0.1098], ["Si", 0.0, 0.1667, 0.1098], ["C", 0.1667, 0.6667, 0.1235], ["C", 0.3333, 0.0, 0.1235], ["C", 0.1667, 0.1667, 0.1235], ["C", 0.3333, 0.5, 0.1235], ["C", 0.5, 0.8333, 0.1235], ["C", 0.5, 0.3333, 0.1235], ["C", 0.6667, 0.6667, 0.1235], ["C", 0.8333, 0.0, 0.1235], ["C", 0.6667, 0.1667, 0.1235], ["C", 0.8333, 0.5, 0.1235], ["C", 0.0, 0.8333, 0.1235], ["C", 0.0, 0.3333, 0.1235], ["Si", 0.1667, 0.6667, 0.1647], ["Si", 0.3333, 0.0, 0.1647], ["Si", 0.1667, 0.1667, 0.1647], ["Si", 0.3333, 0.5, 0.1647], ["Si", 0.5, 0.8333, 0.1647], ["Si", 0.5, 0.3333, 0.1647], ["Si", 0.6667, 0.6667, 0.1647], ["Si", 0.8333, 0.0, 0.1647], ["Si", 0.6667, 0.1667, 0.1647], ["Si", 0.8333, 0.5, 0.1647], ["Si", 0.0, 0.8333, 0.1647], ["Si", 0.0, 0.3333, 0.1647], ["C", 1.0, 0.5, 0.1783], ["C", 0.1667, 0.8333, 0.1783], ["C", 0.0, 0.0, 0.1783], ["C", 0.1667, 0.3333, 0.1783], ["C", 0.3333, 0.6667, 0.1783], ["C", 0.3333, 0.1667, 0.1783], ["C", 0.5, 0.5, 0.1783], ["C", 0.6667, 0.8333, 0.1783], ["C", 0.5, 1.0, 0.1783], ["C", 0.6667, 0.3333, 0.1783], ["C", 0.8333, 0.6667, 0.1783], ["C", 0.8333, 0.1667, 0.1783], ["Si", 1.0, 0.5, 0.2195], ["Si", 0.1667, 0.8333, 0.2195], ["Si", 0.0, 0.0, 0.2195], ["Si", 0.1667, 0.3333, 0.2195], ["Si", 0.3333, 0.6667, 0.2195], ["Si", 0.3333, 0.1667, 0.2195], ["Si", 0.5, 0.5, 0.2195], ["Si", 0.6667, 0.8333, 0.2195], ["Si", 0.5, 1.0, 0.2195], ["Si", 0.6667, 0.3333, 0.2195], ["Si", 0.8333, 0.6667, 0.2195], ["Si", 0.8333, 0.1667, 0.2195], ["C", 0.1667, 0.6667, 0.2333], ["C", 0.3333, 0.0, 0.2333], ["C", 0.1667, 0.1667, 0.2333], ["C", 0.3333, 0.5, 0.2333], ["C", 0.5, 0.8333, 0.2333], ["C", 0.5, 0.3333, 0.2333], ["C", 0.6667, 0.6667, 0.2333], ["C", 0.8333, 0.0, 0.2333], ["C", 0.6667, 0.1667, 0.2333], ["C", 0.8333, 0.5, 0.2333], ["C", 0.0, 0.8333, 0.2333], ["C", 0.0, 0.3333, 0.2333], ["H", 0.1667, 0.6667, 0.2566], ["H", 0.3333, 0.0, 0.2566], ["H", 0.1667, 0.1667, 0.2566], ["H", 0.3333, 0.5, 0.2566], ["H", 0.5, 0.8333, 0.2566], ["H", 0.5, 0.3333, 0.2566], ["H", 0.6667, 0.6667, 0.2566], ["H", 0.8333, 0.0, 0.2566], ["H", 0.6667, 0.1667, 0.2566], ["H", 0.8333, 0.5, 0.2566], ["H", 0.0, 0.8333, 0.2566], ["H", 0.0, 0.3333, 0.2566], ["O", 0.2788, 0.2335, 0.8563], ["Ti", 0.298, 0.314, 0.9397], ["O", 0.7804, 0.3752, 0.7801], ["O", 0.0378, 0.3486, 0.6788], ["O", 0.1537, 0.3366, 0.6329], ["O", 0.0269, 0.8677, 0.9063], ["O", 0.5282, 0.267, 0.742], ["O", 0.655, 0.8077, 0.9644], ["O", 0.6688, 0.9838, 0.8652], ["O", 0.6603, 0.6134, 0.9194], ["O", 0.0046, 0.8523, 0.6853], ["O", 0.8196, 0.2859, 0.8592], ["Ti", 0.747, 0.2626, 0.8172], ["Ti", 0.7126, 0.5179, 0.9428], ["O", 0.913, 0.6545, 0.8035], ["O", 0.1165, 0.5067, 0.7787], ["O", 0.539, 0.7416, 0.9061], ["O", 0.5793, 0.4021, 0.8819], ["Ta", 0.1545, 0.9945, 0.6616], ["Ti", 0.8998, 0.3094, 0.7583], ["O", 0.2499, 0.1836, 0.7505], ["Ti", 0.0614, 0.084, 0.7593], ["O", 0.5943, 0.0909, 0.8064], ["Ti", 0.0734, 0.8348, 0.8055], ["O", 0.497, 0.0062, 0.9642], ["O", 0.2223, 0.0031, 0.8266], ["Ti", 0.3787, 0.5528, 0.824], ["Ti", 0.2656, 0.6844, 0.7733], ["Ta", 0.4017, 0.0007, 0.824], ["O", 0.9648, 0.4447, 0.7294], ["O", 0.4288, 0.6464, 0.8607], ["O", 0.6898, 0.3897, 0.8338], ["Ti", 0.0012, 0.6149, 0.7174], ["O", 0.248, 0.8316, 0.7943], ["O", 0.3062, 0.6434, 0.6326], ["O", 0.1302, 0.1458, 0.6782], ["O", 0.4023, 0.6933, 0.7988], ["O", 0.969, 0.4644, 0.964], ["O", 0.9742, 0.1282, 0.8602], ["Ti", 0.5818, 0.1488, 0.7249], ["O", 0.8366, 0.6593, 0.9662], ["O", 0.5044, 0.4926, 0.8387], ["O", 0.8411, 0.0109, 0.912], ["O", 0.8345, 0.6582, 0.6321], ["Ta", 0.4276, 0.3197, 0.7714], ["O", 0.8245, 0.0128, 0.6785], ["O", 0.3371, 0.1634, 0.6329], ["O", 0.3755, 0.8481, 0.8463], ["O", 0.3277, 0.1882, 0.9654], ["O", 0.1432, 0.1642, 0.9206], ["Ti", 0.5148, 0.6623, 0.9412], ["Ti", 0.5461, 0.5796, 0.8811], ["O", 0.8414, 0.1691, 0.9644], ["Ti", 0.4932, 0.8384, 0.8758], ["O", 0.1783, 0.7408, 0.7372], ["O", 0.5198, 0.3621, 0.6788], ["Ti", 0.767, 0.4226, 0.8719], ["Ti", 0.7874, 0.5504, 0.7751], ["O", 0.0382, 0.9147, 0.7764], ["O", 0.9832, 0.8837, 0.8418], ["O", 0.0166, 0.0165, 0.6322], ["O", 0.0313, 0.2437, 0.7571], ["Ti", 0.1087, 0.0976, 0.8405], ["O", 0.0002, 0.5033, 0.6323], ["Ti", 0.4697, 0.3031, 0.848], ["O", 0.9541, 0.2824, 0.9143], ["Ti", 0.8343, 0.1311, 0.8806], ["O", 0.5147, 0.5243, 0.6333], ["Ti", 0.1151, 0.3429, 0.7987], ["Ti", 0.525, 0.5372, 0.6732], ["O", 0.5115, 0.4911, 0.965], ["Ti", 0.848, 0.8709, 0.6986], ["Ti", 0.1981, 0.5156, 0.6628], ["O", 0.91, 0.6068, 0.8673], ["O", 0.3312, 0.0788, 0.9175], ["O", 0.3193, 0.4084, 0.7886], ["O", 0.7425, 0.1642, 0.7411], ["O", 0.8732, 0.5402, 0.6845], ["O", 0.4229, 0.8966, 0.9053], ["O", 0.0886, 0.1494, 0.8034], ["O", 0.668, 0.3368, 0.6329], ["O", 0.1709, 0.3328, 0.9646], ["Ti", 0.494, 0.1965, 0.6622], ["O", 0.1661, 0.8657, 0.9627], ["O", 0.3629, 0.6565, 0.963], ["Ti", 0.8411, 0.5049, 0.6484], ["O", 0.6783, 0.6956, 0.6912], ["O", 0.6709, 0.3382, 0.9644], ["O", 0.9177, 0.9651, 0.7318], ["O", 0.507, 0.8571, 0.6832], ["O", 0.0045, 0.0081, 0.9639], ["O", 0.387, 0.4638, 0.9151], ["Ti", 0.9092, 0.7743, 0.8743], ["Ti", 0.1524, 0.9836, 0.9339], ["O", 0.7211, 0.7189, 0.8689], ["O", 0.4383, 0.2294, 0.8044], ["O", 0.8739, 0.635, 0.7408], ["O", 0.3319, 0.0477, 0.6808], ["O", 0.6739, 0.1792, 0.9148], ["O", 0.9073, 0.2625, 0.8024], ["O", 0.1839, 0.6555, 0.6864], ["O", 0.5201, 0.0255, 0.6336], ["O", 0.5991, 0.5085, 0.7737], ["O", 0.812, 0.4641, 0.9163], ["Ta", 0.3508, 0.7817, 0.7119], ["O", 0.4387, 0.9666, 0.7305], ["Ti", 0.8398, 0.3261, 0.9371], ["Ti", 0.962, 0.1289, 0.937], ["Ti", 0.0025, 0.1894, 0.6606], ["O", 0.6204, 0.1592, 0.684], ["O", 0.1619, 0.8605, 0.6328], ["O", 0.1854, 0.4379, 0.8321], ["O", 0.8337, 0.1594, 0.6336], ["Ti", 0.4869, 0.0551, 0.9263], ["O", 0.3826, 0.6816, 0.74], ["Ti", 0.6456, 0.9831, 0.6588], ["O", 0.6536, 0.8559, 0.6329], ["O", 0.475, 0.132, 0.8552], ["O", 0.3526, 0.524, 0.6819]]}, "structure_after_r2scan": {"lattice_angstrom": [[9.228, 5.328, 0.0], [-9.228, 5.328, 0.0], [0.0, 0.0, 45.873]], "sites_fractional": [["Si", 0.0023, 0.5021, 0.5962], ["Si", 0.166, 0.8383, 0.5976], ["Si", 0.0007, 0.0028, 0.5967], ["Si", 0.1663, 0.3352, 0.5971], ["Si", 0.3292, 0.6654, 0.5975], ["Si", 0.3335, 0.1684, 0.5971], ["Si", 0.5009, 0.5053, 0.598], ["Si", 0.6645, 0.8377, 0.5975], ["Si", 0.5006, 0.0035, 0.5978], ["Si", 0.6652, 0.333, 0.5966], ["Si", 0.8333, 0.6696, 0.5967], ["Si", 0.8331, 0.1673, 0.5978], ["C", 0.1659, 0.6706, 0.5837], ["C", 0.3344, 0.0024, 0.5837], ["C", 0.1679, 0.1695, 0.5835], ["C", 0.3334, 0.501, 0.5837], ["C", 0.4966, 0.8343, 0.5842], ["C", 0.5001, 0.3366, 0.5843], ["C", 0.6669, 0.6709, 0.5843], ["C", 0.8332, 0.0016, 0.5837], ["C", 0.6673, 0.1682, 0.5837], ["C", 0.8329, 0.5007, 0.5837], ["C", 0.9991, 0.8353, 0.5834], ["C", 0.9994, 0.3342, 0.5836], ["Si", 0.1666, 0.6677, 0.5426], ["Si", 0.3336, 0.0001, 0.5427], ["Si", 0.1671, 0.1673, 0.5425], ["Si", 0.3334, 0.4999, 0.5427], ["Si", 0.499, 0.8334, 0.5429], ["Si", 0.4997, 0.3338, 0.5427], ["Si", 0.6667, 0.6677, 0.5427], ["Si", 0.8332, 0.0001, 0.5426], ["Si", 0.6669, 0.1668, 0.5426], ["Si", 0.8332, 0.4998, 0.5424], ["Si", 0.9997, 0.8336, 0.5424], ["Si", 0.9996, 0.3331, 0.5425], ["C", 0.1667, 0.5, 0.5289], ["C", 0.3333, 0.8333, 0.5289], ["C", 0.1667, 1.0, 0.5289], ["C", 0.3333, 0.3333, 0.5289], ["C", 0.5, 0.6667, 0.5289], ["C", 0.5, 0.1667, 0.5289], ["C", 0.6667, 0.5, 0.5289], ["C", 0.8333, 0.8333, 0.5289], ["C", 0.6667, 1.0, 0.5289], ["C", 0.8333, 0.3333, 0.5289], ["C", 0.0, 0.6667, 0.5289], ["C", 0.0, 0.1667, 0.5289], ["Si", 0.1667, 0.5, 0.4876], ["Si", 0.3333, 0.8333, 0.4876], ["Si", 0.1667, 1.0, 0.4876], ["Si", 0.3333, 0.3333, 0.4876], ["Si", 0.5, 0.6667, 0.4876], ["Si", 0.5, 0.1667, 0.4876], ["Si", 0.6667, 0.5, 0.4876], ["Si", 0.8333, 0.8333, 0.4876], ["Si", 0.6667, 1.0, 0.4876], ["Si", 0.8333, 0.3333, 0.4876], ["Si", 0.0, 0.6667, 0.4876], ["Si", 0.0, 0.1667, 0.4876], ["C", 0.1667, 0.6667, 0.4739], ["C", 0.3333, 0.0, 0.4739], ["C", 0.1667, 0.1667, 0.4739], ["C", 0.3333, 0.5, 0.4739], ["C", 0.5, 0.8333, 0.4739], ["C", 0.5, 0.3333, 0.4739], ["C", 0.6667, 0.6667, 0.4739], ["C", 0.8333, 0.0, 0.4739], ["C", 0.6667, 0.1667, 0.4739], ["C", 0.8333, 0.5, 0.4739], ["C", 0.0, 0.8333, 0.4739], ["C", 0.0, 0.3333, 0.4739], ["Si", 0.1667, 0.6667, 0.4327], ["Si", 0.3333, 0.0, 0.4327], ["Si", 0.1667, 0.1667, 0.4327], ["Si", 0.3333, 0.5, 0.4327], ["Si", 0.5, 0.8333, 0.4327], ["Si", 0.5, 0.3333, 0.4327], ["Si", 0.6667, 0.6667, 0.4327], ["Si", 0.8333, 0.0, 0.4327], ["Si", 0.6667, 0.1667, 0.4327], ["Si", 0.8333, 0.5, 0.4327], ["Si", 0.0, 0.8333, 0.4327], ["Si", 0.0, 0.3333, 0.4327], ["C", 1.0, 0.5, 0.4191], ["C", 0.1667, 0.8333, 0.4191], ["C", 0.0, 0.0, 0.4191], ["C", 0.1667, 0.3333, 0.4191], ["C", 0.3333, 0.6667, 0.4191], ["C", 0.3333, 0.1667, 0.4191], ["C", 0.5, 0.5, 0.4191], ["C", 0.6667, 0.8333, 0.4191], ["C", 0.5, 1.0, 0.4191], ["C", 0.6667, 0.3333, 0.4191], ["C", 0.8333, 0.6667, 0.4191], ["C", 0.8333, 0.1667, 0.4191], ["Si", 1.0, 0.5, 0.3778], ["Si", 0.1667, 0.8333, 0.3778], ["Si", 0.0, 0.0, 0.3778], ["Si", 0.1667, 0.3333, 0.3778], ["Si", 0.3333, 0.6667, 0.3778], ["Si", 0.3333, 0.1667, 0.3778], ["Si", 0.5, 0.5, 0.3778], ["Si", 0.6667, 0.8333, 0.3778], ["Si", 0.5, 1.0, 0.3778], ["Si", 0.6667, 0.3333, 0.3778], ["Si", 0.8333, 0.6667, 0.3778], ["Si", 0.8333, 0.1667, 0.3778], ["C", 0.1667, 0.6667, 0.3641], ["C", 0.3333, 0.0, 0.3641], ["C", 0.1667, 0.1667, 0.3641], ["C", 0.3333, 0.5, 0.3641], ["C", 0.5, 0.8333, 0.3641], ["C", 0.5, 0.3333, 0.3641], ["C", 0.6667, 0.6667, 0.3641], ["C", 0.8333, 0.0, 0.3641], ["C", 0.6667, 0.1667, 0.3641], ["C", 0.8333, 0.5, 0.3641], ["C", 0.0, 0.8333, 0.3641], ["C", 0.0, 0.3333, 0.3641], ["H", 0.1667, 0.6667, 0.3408], ["H", 0.3333, 0.0, 0.3408], ["H", 0.1667, 0.1667, 0.3408], ["H", 0.3333, 0.5, 0.3408], ["H", 0.5, 0.8333, 0.3408], ["H", 0.5, 0.3333, 0.3408], ["H", 0.6667, 0.6667, 0.3408], ["H", 0.8333, 0.0, 0.3408], ["H", 0.6667, 0.1667, 0.3408], ["H", 0.8333, 0.5, 0.3408], ["H", 0.0, 0.8333, 0.3408], ["H", 0.0, 0.3333, 0.3408], ["Si", 0.9953, 0.4929, 0.9988], ["Si", 0.1663, 0.836, 0.998], ["Si", 0.9995, 0.9974, 0.0002], ["Si", 0.1664, 0.3312, 0.0008], ["Si", 0.3374, 0.6634, 0.9982], ["Si", 0.3324, 0.168, 0.0007], ["Si", 0.5029, 0.4966, 0.0016], ["Si", 0.665, 0.8281, 0.0001], ["Si", 0.4985, 0.9981, 0.9997], ["Si", 0.6668, 0.3305, 0.0008], ["Si", 0.835, 0.6644, 0.0019], ["Si", 0.8334, 0.1635, 0.0009], ["C", 0.1669, 0.665, 0.0101], ["C", 0.3327, 0.9999, 0.0131], ["C", 0.1648, 0.1644, 0.0143], ["C", 0.3345, 0.4975, 0.0137], ["C", 0.4994, 0.8317, 0.0132], ["C", 0.501, 0.3305, 0.0144], ["C", 0.6676, 0.6645, 0.0146], ["C", 0.8321, 0.9963, 0.0133], ["C", 0.6668, 0.1641, 0.0135], ["C", 0.8335, 0.4971, 0.0144], ["C", 0.0008, 0.8324, 0.0137], ["C", 0.0003, 0.331, 0.0139], ["Si", 0.1668, 0.6665, 0.0535], ["Si", 0.3329, 0.9998, 0.0545], ["Si", 0.1661, 0.1661, 0.0551], ["Si", 0.3335, 0.4997, 0.0548], ["Si", 0.4996, 0.8329, 0.0545], ["Si", 0.5002, 0.3327, 0.0552], ["Si", 0.6667, 0.6663, 0.0553], ["Si", 0.833, 0.9991, 0.0547], ["Si", 0.6666, 0.1662, 0.0548], ["Si", 0.8334, 0.4992, 0.0551], ["Si", 0.0005, 0.8334, 0.0548], ["Si", 0.0001, 0.3331, 0.0549], ["C", 0.1667, 0.5, 0.0685], ["C", 0.3333, 0.8333, 0.0685], ["C", 0.1667, 1.0, 0.0685], ["C", 0.3333, 0.3333, 0.0685], ["C", 0.5, 0.6667, 0.0685], ["C", 0.5, 0.1667, 0.0685], ["C", 0.6667, 0.5, 0.0685], ["C", 0.8333, 0.8333, 0.0685], ["C", 0.6667, 1.0, 0.0685], ["C", 0.8333, 0.3333, 0.0685], ["C", 0.0, 0.6667, 0.0685], ["C", 0.0, 0.1667, 0.0685], ["Si", 0.1667, 0.5, 0.1098], ["Si", 0.3333, 0.8333, 0.1098], ["Si", 0.1667, 1.0, 0.1098], ["Si", 0.3333, 0.3333, 0.1098], ["Si", 0.5, 0.6667, 0.1098], ["Si", 0.5, 0.1667, 0.1098], ["Si", 0.6667, 0.5, 0.1098], ["Si", 0.8333, 0.8333, 0.1098], ["Si", 0.6667, 1.0, 0.1098], ["Si", 0.8333, 0.3333, 0.1098], ["Si", 0.0, 0.6667, 0.1098], ["Si", 0.0, 0.1667, 0.1098], ["C", 0.1667, 0.6667, 0.1235], ["C", 0.3333, 0.0, 0.1235], ["C", 0.1667, 0.1667, 0.1235], ["C", 0.3333, 0.5, 0.1235], ["C", 0.5, 0.8333, 0.1235], ["C", 0.5, 0.3333, 0.1235], ["C", 0.6667, 0.6667, 0.1235], ["C", 0.8333, 0.0, 0.1235], ["C", 0.6667, 0.1667, 0.1235], ["C", 0.8333, 0.5, 0.1235], ["C", 0.0, 0.8333, 0.1235], ["C", 0.0, 0.3333, 0.1235], ["Si", 0.1667, 0.6667, 0.1647], ["Si", 0.3333, 0.0, 0.1647], ["Si", 0.1667, 0.1667, 0.1647], ["Si", 0.3333, 0.5, 0.1647], ["Si", 0.5, 0.8333, 0.1647], ["Si", 0.5, 0.3333, 0.1647], ["Si", 0.6667, 0.6667, 0.1647], ["Si", 0.8333, 0.0, 0.1647], ["Si", 0.6667, 0.1667, 0.1647], ["Si", 0.8333, 0.5, 0.1647], ["Si", 0.0, 0.8333, 0.1647], ["Si", 0.0, 0.3333, 0.1647], ["C", 1.0, 0.5, 0.1783], ["C", 0.1667, 0.8333, 0.1783], ["C", 0.0, 0.0, 0.1783], ["C", 0.1667, 0.3333, 0.1783], ["C", 0.3333, 0.6667, 0.1783], ["C", 0.3333, 0.1667, 0.1783], ["C", 0.5, 0.5, 0.1783], ["C", 0.6667, 0.8333, 0.1783], ["C", 0.5, 1.0, 0.1783], ["C", 0.6667, 0.3333, 0.1783], ["C", 0.8333, 0.6667, 0.1783], ["C", 0.8333, 0.1667, 0.1783], ["Si", 1.0, 0.5, 0.2195], ["Si", 0.1667, 0.8333, 0.2195], ["Si", 0.0, 0.0, 0.2195], ["Si", 0.1667, 0.3333, 0.2195], ["Si", 0.3333, 0.6667, 0.2195], ["Si", 0.3333, 0.1667, 0.2195], ["Si", 0.5, 0.5, 0.2195], ["Si", 0.6667, 0.8333, 0.2195], ["Si", 0.5, 1.0, 0.2195], ["Si", 0.6667, 0.3333, 0.2195], ["Si", 0.8333, 0.6667, 0.2195], ["Si", 0.8333, 0.1667, 0.2195], ["C", 0.1667, 0.6667, 0.2333], ["C", 0.3333, 0.0, 0.2333], ["C", 0.1667, 0.1667, 0.2333], ["C", 0.3333, 0.5, 0.2333], ["C", 0.5, 0.8333, 0.2333], ["C", 0.5, 0.3333, 0.2333], ["C", 0.6667, 0.6667, 0.2333], ["C", 0.8333, 0.0, 0.2333], ["C", 0.6667, 0.1667, 0.2333], ["C", 0.8333, 0.5, 0.2333], ["C", 0.0, 0.8333, 0.2333], ["C", 0.0, 0.3333, 0.2333], ["H", 0.1667, 0.6667, 0.2566], ["H", 0.3333, 0.0, 0.2566], ["H", 0.1667, 0.1667, 0.2566], ["H", 0.3333, 0.5, 0.2566], ["H", 0.5, 0.8333, 0.2566], ["H", 0.5, 0.3333, 0.2566], ["H", 0.6667, 0.6667, 0.2566], ["H", 0.8333, 0.0, 0.2566], ["H", 0.6667, 0.1667, 0.2566], ["H", 0.8333, 0.5, 0.2566], ["H", 0.0, 0.8333, 0.2566], ["H", 0.0, 0.3333, 0.2566], ["O", 0.2689, 0.2123, 0.8564], ["Ti", 0.2911, 0.3059, 0.9396], ["O", 0.7692, 0.3524, 0.7803], ["O", 0.0354, 0.3446, 0.6784], ["O", 0.1545, 0.3367, 0.6329], ["O", 0.0179, 0.8581, 0.9061], ["O", 0.513, 0.2368, 0.7425], ["O", 0.6556, 0.8062, 0.9646], ["O", 0.6583, 0.9713, 0.8663], ["O", 0.6604, 0.6064, 0.9189], ["O", 0.0018, 0.8511, 0.6839], ["O", 0.8115, 0.272, 0.86], ["Ti", 0.7384, 0.2447, 0.8182], ["Ti", 0.7104, 0.5134, 0.9432], ["O", 0.9066, 0.6316, 0.8047], ["O", 0.1135, 0.4899, 0.7788], ["O", 0.5359, 0.7308, 0.9061], ["O", 0.5715, 0.3851, 0.8823], ["Ta", 0.1546, 0.994, 0.6611], ["Ti", 0.8775, 0.2755, 0.7584], ["O", 0.2382, 0.162, 0.7511], ["Ti", 0.0508, 0.0623, 0.7597], ["O", 0.5871, 0.0723, 0.8073], ["Ti", 0.0654, 0.8137, 0.8058], ["O", 0.4937, 0.0001, 0.9644], ["O", 0.2117, 0.9812, 0.8273], ["Ti", 0.3685, 0.5354, 0.8251], ["Ti", 0.2625, 0.6664, 0.7731], ["Ta", 0.3925, 0.9819, 0.8239], ["O", 0.9464, 0.4107, 0.7296], ["O", 0.4186, 0.6304, 0.8615], ["O", 0.6808, 0.3732, 0.8341], ["Ti", 0.9943, 0.5865, 0.7184], ["O", 0.2424, 0.8149, 0.7941], ["O", 0.306, 0.643, 0.6324], ["O", 0.1279, 0.1439, 0.6784], ["O", 0.3979, 0.6761, 0.7996], ["O", 0.9656, 0.459, 0.9639], ["O", 0.9635, 0.1084, 0.8609], ["Ti", 0.562, 0.1186, 0.7242], ["O", 0.8347, 0.6562, 0.9662], ["O", 0.4919, 0.4732, 0.8395], ["O", 0.8309, 0.9989, 0.913], ["O", 0.8339, 0.6569, 0.6325], ["Ta", 0.4186, 0.2996, 0.7717], ["O", 0.8227, 0.0127, 0.6788], ["O", 0.336, 0.1629, 0.633], ["O", 0.3661, 0.8311, 0.8467], ["O", 0.3269, 0.1877, 0.9653], ["O", 0.1371, 0.1556, 0.9207], ["Ti", 0.5162, 0.6599, 0.9422], ["Ti", 0.538, 0.5652, 0.8817], ["O", 0.8374, 0.1632, 0.9648], ["Ti", 0.4833, 0.8236, 0.8767], ["O", 0.173, 0.7061, 0.7375], ["O", 0.5145, 0.3602, 0.6793], ["Ti", 0.7603, 0.4109, 0.8722], ["Ti", 0.7814, 0.5298, 0.7758], ["O", 0.0265, 0.8931, 0.7771], ["O", 0.9717, 0.8646, 0.8413], ["O", 0.0153, 0.0164, 0.6322], ["O", 0.0159, 0.2185, 0.7576], ["Ti", 0.0975, 0.078, 0.8408], ["O", 0.0002, 0.5023, 0.6326], ["Ti", 0.4609, 0.2842, 0.8488], ["O", 0.9473, 0.2715, 0.9145], ["Ti", 0.826, 0.1167, 0.8815], ["O", 0.509, 0.5205, 0.6335], ["Ti", 0.1075, 0.3257, 0.7984], ["Ti", 0.5192, 0.534, 0.673], ["O", 0.5143, 0.4929, 0.9653], ["Ti", 0.845, 0.8658, 0.6971], ["Ti", 0.1934, 0.5099, 0.6611], ["O", 0.9048, 0.5941, 0.8675], ["O", 0.324, 0.0666, 0.918], ["O", 0.31, 0.3881, 0.7887], ["O", 0.719, 0.1296, 0.7421], ["O", 0.8679, 0.5316, 0.6852], ["O", 0.4108, 0.8789, 0.9062], ["O", 0.0782, 0.1301, 0.8038], ["O", 0.6681, 0.3366, 0.6333], ["O", 0.1678, 0.3292, 0.9646], ["Ti", 0.4927, 0.1955, 0.6623], ["O", 0.1615, 0.8596, 0.9628], ["O", 0.3636, 0.6535, 0.963], ["Ti", 0.8409, 0.5044, 0.6486], ["O", 0.6765, 0.6885, 0.6899], ["O", 0.6696, 0.3338, 0.9646], ["O", 0.9083, 0.9442, 0.7317], ["O", 0.5105, 0.8508, 0.6835], ["O", 0.0013, 0.0024, 0.9642], ["O", 0.3866, 0.4539, 0.9147], ["Ti", 0.8999, 0.7595, 0.8743], ["Ti", 0.1438, 0.9729, 0.934], ["O", 0.7124, 0.7042, 0.8684], ["O", 0.4279, 0.2089, 0.8047], ["O", 0.8742, 0.6149, 0.7423], ["O", 0.3312, 0.0499, 0.6812], ["O", 0.6661, 0.1682, 0.9156], ["O", 0.8983, 0.2449, 0.8028], ["O", 0.1738, 0.6421, 0.686], ["O", 0.5177, 0.0228, 0.6337], ["O", 0.5917, 0.4858, 0.7736], ["O", 0.8064, 0.4539, 0.9164], ["Ta", 0.3483, 0.7505, 0.7107], ["O", 0.4177, 0.9352, 0.7286], ["Ti", 0.8346, 0.3189, 0.9378], ["Ti", 0.9554, 0.121, 0.9372], ["Ti", 0.9991, 0.1842, 0.6604], ["O", 0.6162, 0.1524, 0.6842], ["O", 0.1622, 0.8591, 0.6328], ["O", 0.175, 0.4153, 0.8325], ["O", 0.8315, 0.1573, 0.6336], ["Ti", 0.4795, 0.0417, 0.9265], ["O", 0.3844, 0.6624, 0.7409], ["Ti", 0.6433, 0.9799, 0.6585], ["O", 0.6538, 0.8537, 0.6329], ["O", 0.4652, 0.1134, 0.8555], ["O", 0.3534, 0.5386, 0.6833]]}, "definitions": "The barrier for holes is the channel's valence edge less the insulator's, and that for electrons is the insulator's conduction edge less the channel's. By our own rule, the glass's valence edge passes over one filled level for every 20 anions, which in oxides usually puts it 0.2 to 0.7 eV under the highest, and with nitrogen can put it further. Its conduction edge passes over up to as many empty levels that are spread over fewer than ten atoms.", "run_times": ["r²SCAN and HSE06 on the channel's crystal (8 atoms): 8 s on 16 vCPUs (Intel Xeon).", "melt, quench and vibrations of the glass with PET-MAD, 6 runs (107 atoms): 2,342 to 2,543 s each on 4 vCPUs (AMD EPYC).", "r²SCAN relaxation of the glass in the DFT code, 6 runs (107 atoms): 296 to 766 s each on 16 vCPUs (AMD EPYC).", "levels of the glass in the DFT code, once with HSE06 and twice with dielectric-dependent PBE0, 6 runs (107 atoms): 340 to 568 s each on 16 vCPUs (AMD EPYC, Intel Xeon).", "melt and quench of the insulator on the channel with PET-MAD, 10 runs (287 atoms): 739 to 6,506 s each on 16 vCPUs (AMD EPYC, Intel Xeon).", "r²SCAN relaxation of the stack in the DFT code, 10 runs (383 atoms): 251 to 611 s each on 16 vCPUs (Intel Xeon)."]}